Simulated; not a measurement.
{"material": "amorphous SiO₂/largely crystalline HfO₂ with an oxide layer of 75% Ac and 25% Pb", "family": "dipole layers between amorphous silica and largely crystalline hafnia", "design": {"dopant": "Pb", "codopant": "Ac", "share": 75}, "added_cations_1e14_per_cm2": {"Ac": 5.44, "Pb": 1.81}, "method": "Learned potentials made this structure. NEP89 quenched the two films, and PET-MAD relaxed them, and then, with every mass set to 25 u, melted the middle of the stack at 5000 K, held it at 3200 K for 4.5 ps, cooled it to 1400 K in 9 ps and then to 100 K, and relaxed it. r²SCAN at 500 eV (PAW, Γ point, dipole correction) then relaxed it for up to 12 steps, towards 0.12 eV/Å. Atoms tagged 0 stayed where the potentials put them, and those tagged 2 moved as one body. The undoped stacks' and crystalline oxides' values were calculated beforehand in the DFT code, with the same PAW files. A threshold shift is the vacuum step of a blank, which is the same stack with a layer of HfO₂, less this stack's.", "check_against_measurements": "This method missed its check: for six elements, differences between mean shifts were 0.32 V off, where 0.25 was allowed and predicting no change gives 0.44. That supports a large change's direction, and not its size. The other quantities are unchecked. No measured shift was compared for Ac. No measured shift was compared for Pb.", "limits": "There is no silicon channel, gate metal or fixed charge, and the layer was put at the interface by hand. The potentials have no explicit long-range electrostatics. PET-MAD's energies favour large dipoles more than r²SCAN's do, so it probably exaggerates differences between layers. The slab's free faces can set its gap. The melt's height is fixed by an assumed volume for each oxide, which the added thickness mostly repeats.", "note": "This is one small glass. Its step scatters from glass to glass by 0.6 to 1.2 V, depending on the layer, so only the mean of many is a prediction. A state's shares are as the DFT code divides it among the atoms, and another division would give other shares.", "zero_of_the_shifts": "The blank only adds HfO₂ to HfO₂, which should shift nothing, yet its vacuum step lies 0.26 ± 0.05 V from that of the stack with no layer, for an unknown cause. So the zero of these shifts is unsure by about that much, and those from the blank were mostly more negative than the measured ones.", "threshold_shift_of_all_cells_V": {"mean": -0.815, "standard_error": 0.072, "cells": 127, "mean_from_the_stack_with_no_layer": -0.549}, "r2SCAN": {"vacuum_step_hafnia_less_silica_eV": -1.882, "slab_gap_eV": 3.849, "highest_filled_state_shares": {"O": 0.92, "Si": 0.03, "Hf": 0.0, "Ac": 0.05, "Pb": 0.0}, "lowest_empty_state_shares": {"O": 0.4, "Si": 0.0, "Hf": 0.56, "Ac": 0.01, "Pb": 0.04}, "threshold_shift_V": 0.531, "largest_force_left_eV_per_angstrom": 0.718, "dopants": {"Ac": {"effective_coordination_number": 5.78, "oxygen_bond_angstrom": 2.546, "share_of_its_oxygens_on_Si": 0.28, "share_of_its_oxygens_on_Hf": 0.76}, "Pb": {"effective_coordination_number": 3.64, "oxygen_bond_angstrom": 2.343, "share_of_its_oxygens_on_Si": 0.43, "share_of_its_oxygens_on_Hf": 0.57}}, "Si_O_Si_bridges": 44, "oxygens_on_one_Si": 8, "O_O_bonds": 0}, "structure_from_the_learned_potentials": {"cell_angstrom": [10.5, 10.5, 29.0], "elements": "O O O O Si O O Si O Si O Si O O O O O Si Si O O Si Si Si O Si O O O Si O O O Si Si O O O Si O Si O O Si O Si O O Si O O O O O Si O O O O O O Si O Si Si O O O Si O O Si O O Hf O O O O O Hf O Hf Hf O O O Hf Hf O Hf Hf O O Hf Hf O O O O O O O O O Hf O O Hf Hf O O O O O O O Hf O O O Hf Hf Hf O Hf Hf O O O Hf O O O Hf O O O Hf O Hf O Hf O O O O O O Ac Ac Ac O Pb O Pb O Ac Ac O Ac O O", "tags": "1110101011001110101010100111111101010000011100000000000110011100111100011122121222121121222221111111221212212122121121211121112222122112211121221111111111111111111", "positions_angstrom": [[3.73, 5.195, 11.646], [7.906, 7.965, 9.77], [0.971, 9.565, 12.465], [5.884, 2.443, 5.302], [0.429, 2.765, 10.874], [0.564, 1.267, 5.217], [7.239, 1.477, 12.165], [8.22, 1.629, 8.102], [8.701, 5.865, 9.11], [4.307, 5.071, 10.147], [4.979, 0.571, 7.068], [3.121, 4.092, 7.485], [9.389, 0.164, 11.196], [0.862, 9.561, 9.749], [4.744, 5.574, 13.954], [8.508, 2.124, 5.063], [1.611, 6.338, 12.214], [9.2, 8.319, 5.68], [1.56, 8.281, 8.894], [8.0, 7.351, 5.074], [5.522, 0.974, 9.599], [5.835, 0.018, 8.321], [0.505, 10.365, 11.147], [1.862, 1.843, 8.58], [3.276, 1.653, 5.434], [4.497, 7.754, 8.846], [8.182, 1.953, 9.667], [3.253, 4.882, 8.909], [0.858, 4.321, 10.755], [0.734, 5.981, 10.924], [7.238, 5.982, 11.59], [1.048, 6.86, 9.564], [7.012, 6.582, 7.351], [8.324, 6.525, 10.581], [3.934, 6.487, 5.972], [3.115, 8.432, 9.355], [9.583, 1.3, 7.299], [5.411, 6.386, 5.278], [4.66, 1.943, 6.252], [0.157, 7.94, 5.03], [6.974, 6.236, 5.749], [1.16, 1.41, 11.583], [3.093, 1.882, 9.652], [8.503, 1.528, 11.182], [1.915, 0.639, 7.488], [9.534, 1.0, 5.696], [1.792, 3.168, 7.617], [2.84, 7.321, 5.113], [8.152, 7.243, 8.311], [7.395, 0.229, 7.914], [2.162, 9.77, 5.227], [4.149, 7.168, 7.414], [7.429, 4.682, 5.431], [3.195, 5.057, 6.197], [1.643, 8.293, 5.61], [4.646, 1.687, 11.924], [5.01, 6.52, 9.788], [9.048, 9.944, 5.428], [7.467, 2.858, 7.344], [9.746, 6.481, 11.429], [5.099, 3.619, 10.181], [5.838, 1.448, 13.029], [4.41, 3.12, 7.341], [1.981, 0.748, 5.842], [4.585, 2.07, 10.322], [0.47, 2.064, 9.399], [5.558, 8.971, 8.677], [9.486, 2.765, 11.656], [7.337, 3.072, 5.736], [9.196, 7.953, 7.282], [1.437, 8.235, 7.207], [3.234, 5.841, 13.1], [8.825, 4.569, 15.6], [0.509, 8.514, 20.231], [2.278, 0.611, 23.542], [0.526, 7.01, 23.966], [4.132, 4.964, 18.471], [2.282, 9.858, 21.958], [9.621, 6.215, 19.093], [5.779, 9.865, 21.954], [9.277, 0.612, 23.54], [5.778, 7.338, 22.155], [9.132, 4.452, 19.776], [5.778, 0.615, 23.538], [3.229, 0.643, 18.914], [4.839, 7.248, 16.987], [5.778, 2.088, 22.148], [6.02, 0.918, 15.952], [7.529, 8.452, 22.438], [7.529, 4.569, 23.911], [5.778, 5.864, 23.543], [0.53, 3.197, 22.44], [4.029, 4.568, 23.914], [2.287, 8.653, 18.122], [0.578, 7.341, 18.295], [0.424, 1.957, 18.585], [4.889, 10.044, 17.055], [7.534, 9.135, 20.083], [6.283, 4.537, 16.151], [10.074, 9.79, 14.962], [0.528, 4.567, 23.911], [9.279, 7.333, 22.145], [0.86, 0.816, 17.003], [7.531, 7.012, 23.965], [9.027, 0.812, 18.534], [7.529, 3.202, 22.437], [2.278, 7.33, 22.152], [9.604, 8.792, 17.916], [4.027, 8.45, 22.442], [7.72, 3.419, 16.921], [7.529, 9.819, 23.913], [0.527, 9.817, 23.908], [7.42, 4.833, 18.48], [2.278, 2.08, 22.15], [7.447, 3.394, 20.387], [3.98, 8.666, 20.209], [4.026, 7.01, 23.97], [5.781, 4.612, 19.774], [9.28, 2.083, 22.15], [2.339, 5.006, 14.247], [4.15, 3.35, 20.35], [2.468, 4.275, 19.667], [4.028, 3.201, 22.44], [2.227, 9.764, 19.887], [0.624, 0.588, 20.025], [9.126, 10.458, 16.544], [2.278, 5.861, 23.543], [5.778, 4.616, 21.956], [4.028, 1.76, 23.966], [4.03, 9.819, 23.915], [3.98, 7.102, 18.72], [7.527, 1.762, 23.963], [9.276, 9.861, 21.955], [1.953, 3.238, 18.077], [9.375, 9.783, 19.789], [9.279, 4.61, 21.954], [0.528, 1.758, 23.969], [0.599, 6.571, 16.467], [2.947, 0.148, 16.844], [2.092, 6.219, 19.221], [9.278, 5.863, 23.537], [7.282, 9.73, 16.429], [0.529, 8.447, 22.437], [2.281, 4.609, 21.959], [3.89, 1.635, 15.939], [5.891, 2.555, 14.23], [0.501, 3.504, 20.243], [6.209, 2.077, 17.647], [9.54, 3.38, 18.069], [5.715, 0.255, 19.472], [7.376, 7.07, 17.274], [7.095, 5.032, 13.737], [2.485, 9.566, 15.218], [1.145, 0.723, 14.127], [7.126, 7.08, 14.97], [0.469, 4.381, 15.909], [8.119, 1.645, 15.9], [0.945, 7.81, 14.155], [4.019, 4.092, 15.907], [3.238, 7.462, 13.51], [5.051, 8.241, 14.738], [5.714, 0.09, 13.944], [5.717, 6.575, 19.605]]}, "structure_after_r2SCAN": {"cell_angstrom": [10.5, 10.5, 29.0], "elements": "O O O O Si O O Si O Si O Si O O O O O Si Si O O Si Si Si O Si O O O Si O O O Si Si O O O Si O Si O O Si O Si O O Si O O O O O Si O O O O O O Si O Si Si O O O Si O O Si O O Hf O O O O O Hf O Hf Hf O O O Hf Hf O Hf Hf O O Hf Hf O O O O O O O O O Hf O O Hf Hf O O O O O O O Hf O O O Hf Hf Hf O Hf Hf O O O Hf O O O Hf O O O Hf O Hf O Hf O O O O O O Ac Ac Ac O Pb O Pb O Ac Ac O Ac O O", "tags": "1110101011001110101010100111111101010000011100000000000110011100111100011122121222121121222221111111221212212122121121211121112222122112211121221111111111111111111", "positions_angstrom": [[3.773, 5.084, 11.589], [7.853, 7.867, 9.792], [1.402, 9.662, 12.305], [5.884, 2.443, 5.302], [0.489, 2.84, 10.842], [0.564, 1.267, 5.217], [7.331, 1.429, 12.016], [8.22, 1.629, 8.102], [8.713, 5.819, 8.986], [4.375, 5.048, 10.094], [4.979, 0.571, 7.068], [3.121, 4.092, 7.485], [9.564, 0.184, 11.228], [0.914, 9.658, 9.669], [5.348, 5.466, 13.766], [8.508, 2.124, 5.063], [1.45, 6.495, 12.141], [9.2, 8.319, 5.68], [1.536, 8.308, 8.886], [8.0, 7.351, 5.074], [5.536, 0.948, 9.611], [5.835, 0.018, 8.321], [0.688, 10.442, 11.106], [1.862, 1.843, 8.58], [3.276, 1.653, 5.434], [4.482, 7.752, 8.848], [8.279, 1.952, 9.649], [3.268, 4.887, 8.898], [0.903, 4.382, 10.699], [0.633, 6.033, 10.891], [7.082, 5.698, 11.34], [0.88, 6.945, 9.532], [7.012, 6.582, 7.351], [8.219, 6.339, 10.468], [3.934, 6.487, 5.972], [3.088, 8.378, 9.373], [9.583, 1.3, 7.299], [5.411, 6.386, 5.278], [4.66, 1.943, 6.252], [0.157, 7.94, 5.03], [6.974, 6.236, 5.749], [1.259, 1.532, 11.554], [3.114, 1.876, 9.64], [8.645, 1.517, 11.143], [1.915, 0.639, 7.488], [9.534, 1.0, 5.696], [1.792, 3.168, 7.617], [2.84, 7.321, 5.113], [8.152, 7.243, 8.311], [7.395, 0.229, 7.914], [2.162, 9.77, 5.227], [4.149, 7.168, 7.414], [7.429, 4.682, 5.431], [3.195, 5.057, 6.197], [1.643, 8.293, 5.61], [4.725, 1.744, 11.927], [5.021, 6.524, 9.769], [9.048, 9.944, 5.428], [7.467, 2.858, 7.344], [9.569, 6.235, 11.388], [5.156, 3.593, 10.068], [6.005, 1.501, 12.944], [4.41, 3.12, 7.341], [1.981, 0.748, 5.842], [4.615, 2.074, 10.3], [0.477, 2.087, 9.391], [5.537, 8.976, 8.672], [9.547, 2.81, 11.636], [7.337, 3.072, 5.736], [9.196, 7.953, 7.282], [1.437, 8.235, 7.207], [3.905, 5.741, 13.066], [9.443, 4.545, 15.368], [1.103, 8.535, 19.982], [2.888, 0.672, 23.279], [1.136, 7.071, 23.703], [4.76, 5.02, 18.223], [2.892, 9.919, 21.695], [10.28, 6.218, 18.913], [6.389, 9.926, 21.691], [9.888, 0.674, 23.277], [6.389, 7.4, 21.892], [9.76, 4.455, 19.508], [6.388, 0.676, 23.276], [3.74, 0.728, 18.733], [5.43, 7.303, 16.669], [6.388, 2.15, 21.886], [6.562, 0.893, 15.784], [8.14, 8.513, 22.175], [8.139, 4.631, 23.648], [6.388, 5.926, 23.28], [1.14, 3.259, 22.177], [4.64, 4.63, 23.652], [2.893, 8.686, 17.862], [1.171, 7.348, 18.062], [1.08, 1.963, 18.334], [5.531, 10.126, 17.048], [8.139, 9.212, 19.89], [6.945, 4.607, 15.933], [10.699, 9.928, 14.753], [1.139, 4.629, 23.648], [9.889, 7.394, 21.882], [1.54, 0.825, 16.783], [8.142, 7.073, 23.702], [9.624, 0.832, 18.248], [8.14, 3.263, 22.174], [2.889, 7.392, 21.889], [10.201, 8.803, 17.644], [4.638, 8.511, 22.179], [8.34, 3.43, 16.691], [8.139, 9.881, 23.65], [1.137, 9.878, 23.646], [8.064, 4.861, 18.249], [2.889, 2.142, 21.887], [8.055, 3.406, 20.139], [4.576, 8.716, 19.969], [4.637, 7.072, 23.707], [6.409, 4.666, 19.503], [9.89, 2.145, 21.887], [2.872, 5.112, 14.182], [4.767, 3.4, 20.096], [3.084, 4.337, 19.404], [4.638, 3.262, 22.177], [2.815, 9.777, 19.634], [1.187, 0.596, 19.78], [9.656, 10.469, 16.283], [2.888, 5.922, 23.28], [6.388, 4.678, 21.693], [4.638, 1.822, 23.703], [4.64, 9.88, 23.652], [4.618, 7.165, 18.418], [8.138, 1.823, 23.7], [9.886, 9.922, 21.692], [2.574, 3.307, 17.828], [9.965, 9.804, 19.498], [9.89, 4.672, 21.691], [1.139, 1.82, 23.706], [1.135, 6.521, 16.285], [3.549, 0.077, 16.646], [2.734, 6.276, 18.953], [9.888, 5.925, 23.274], [7.852, 9.69, 16.084], [1.14, 8.508, 22.174], [2.891, 4.671, 21.696], [4.459, 1.585, 15.768], [6.27, 2.617, 14.094], [1.135, 3.524, 20.007], [6.741, 2.194, 17.404], [10.163, 3.366, 17.832], [6.273, 0.425, 19.29], [7.989, 7.007, 16.88], [7.73, 4.894, 13.479], [3.201, 9.526, 14.996], [1.859, 0.759, 13.928], [7.725, 7.051, 14.579], [1.1, 4.346, 15.633], [8.628, 1.649, 15.657], [1.527, 7.826, 14.018], [4.661, 4.026, 15.799], [3.783, 7.364, 13.094], [5.636, 8.2, 14.322], [5.989, 0.135, 13.837], [6.342, 6.62, 19.327]]}, "run_times": ["melt and quench of 2 cells with the learned potential PET-MAD, 64 runs (163 atoms): 2,033 to 6,212 s each on 4 vCPUs (AMD EPYC, Intel Xeon).", "r²SCAN relaxation, 128 runs (163 atoms): 341 to 1,994 s each on 16 vCPUs (AMD EPYC, Intel Xeon).", "HSE06 single point, 4 runs (163 atoms): 802 to 1,280 s each on 16 vCPUs (AMD EPYC, Intel Xeon)."]}